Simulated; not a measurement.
{"formula": "BaCe2CuS5", "space_group": "I4/mcm", "property": "relaxed structure and formation energy", "method": {"name": "r²SCAN", "program": "dft", "known_error": "On compounds other than oxides and halides in our tests, it missed measured formation enthalpies by 0.06 eV per atom and volumes by 1.6% on average. Its competing phases and elements may have used any of our builds. Put on one zero, their energies agreed within 0.13 meV per atom in nine of ten, but about one magnetic run in fifty ended in another state."}, "notes": ["A learned potential took the relaxation's first steps, and DFT finished it. No distortion of lower symmetry was looked for, except any that an order of spins or orbitals brings, so the crystal may be unstable against one.", "The hull is built from a list of measured and predicted phases of these elements, in the same method. Most of those were relaxed by a learned potential and then loosely by DFT, which in a few left the potential's cell as it was.", "In our tests the cohesive energies of 22 transition metals missed by 0.4 eV per atom on average, and a compound carries its elements' errors in proportion.", "A label such as S1 counts that element's sites, in the structure's order.", "The formation energy is relative to bcc Ba, fcc Ce, fcc Cu and orthorhombic S₈.", "Our list of phases has no other structure of this formula, so none was compared.", "r²SCAN leaves the 4f electron of trivalent Ce at the Fermi level, which can make an insulator a metal. A partly filled 4f shell has several states in r²SCAN, and a calculation can end in one that is up to 0.1 eV per atom above the lowest.", "Beside the open 4f shell of trivalent Ce, Eu or Yb, the gap in r²SCAN usually opens at the 4f levels, and was 4 to 8 times too narrow in our tests on five oxides.", "r²SCAN can choose the wrong magnetic order, or give one to a crystal that really has none.", "The moment on Ce is the spin alone, without the orbital moment, which opposes the spin and is usually larger."], "caution": "Some of these results are doubtful; see the notes after them.", "structure": {"cell": {"a": 7.771, "c": 13.437}, "sites": [["Ba", "4a", 0, 0, 0.25], ["Ce", "8h", 0.1605, 0.6605, 0], ["Cu", "4b", 0, 0.5, 0.25], ["S", "4c", 0, 0, 0], ["S", "16l", 0.1497, 0.6497, 0.367]], "relaxed_in": "r²SCAN", "before_relaxation": {"source": "a calculated one from the Alexandria database", "space_group": "I4/mcm", "cell": {"a": 7.778, "c": 13.505}, "sites": [["Ba", "4a", 0, 0, 0.25], ["Ce", "8h", 0.1615, 0.6615, 0], ["Cu", "4b", 0, 0.5, 0.25], ["S", "4c", 0, 0, 0], ["S", "16l", 0.1493, 0.6493, 0.3681]]}}, "values": {"formation_energy_eV_per_atom": -2.016, "energy_above_hull_meV_per_atom": 0, "cohesive_energy_eV_per_atom": 5.2, "band_gap_eV": 0.2, "gap_is_direct": false, "least_direct_gap_eV": 0.22, "density_g_per_cm3": 5.25, "volume_Å3_per_atom": 22.54, "magnetic_order": "ferromagnetic", "kind_of_order_is_decided_in_this_method": false, "net_moment_μB_per_formula_unit": 1.0, "dimensions_of_bonding": 3, "is_polar": false, "nearest_neighbours_Å": {"Cu–S": 2.28, "Ce–S": 2.75, "Ba–S": 3.35}, "neighbours": {"Ba": "10 S (8 at 3.35 and 2 at 3.36 Å)", "Ce": "8 S (2 at 2.75, 2 at 2.92 and 4 at 3.00 Å) and 1 Ce at 3.53 Å", "Cu": "4 S at 2.28 Å [CuS₄ tetrahedron, angles 93 to 119°]", "S1": "4 Ce at 2.92 Å and 2 Ba at 3.36 Å", "S2": "1 Cu at 2.28 Å, 3 Ce (1 at 2.75 and 2 at 3.00 Å) and 2 Ba at 3.35 Å"}, "shortest_distances_of_other_pairs_Å": {"Ce–Cu": 3.79, "Ba–Cu": 3.89}, "lowest_mixture_of_other_formulas": [{"formula": "Ba2CeCu2S5", "space_group": "C2/m", "share_of_atoms": 0.556, "formation_energy_eV_per_atom": -1.771, "structure_is_by_analogy": true}, {"formula": "Ce3S5", "space_group": "Pnma", "share_of_atoms": 0.444, "formation_energy_eV_per_atom": -2.314, "structure_is_by_analogy": true}], "energy_above_that_mixture_meV_per_atom": -4}, "notes_on_the_results": {"notes": ["Another state ties with parallel spins, which are shown by convention.", "Through its 10 S, Ba shares faces with 8 Ce, edges with 4 Ba and 4 Cu, and corners with 2 Ba and 8 Ce. Through its 8 S, Ce shares faces with 4 Ba and 5 Ce, edges with 2 Cu, and corners with 4 Ba, 2 Ce and 2 Cu. Through its 4 S, Cu shares edges with 4 Ba and 4 Ce, and corners with 4 Ce.", "The relaxed crystal is itself among the listed phases, one from Alexandria.", "The magnetic order is undecided, since the lowest states are too close to rank with confidence.", "The band gap is indirect, from a point near k = (0.4, 0, 0.15) to the zone-boundary point k = (0.5, 0.5, 0). Both edges of the gap belong to the majority spin. The least direct gap within one spin lies at a point near k = (0.64, 0.36, 0.08). Here k is in the reciprocal axes of the conventional cell."]}, "run_times": {"relaxation_and_ground_state": ["The learned potential PET-MAD, first guess at the structure, which DFT may not use (18 atoms): 16 s on 4 vCPUs (AMD EPYC).", "r²SCAN single point, 4 runs (18 atoms): from 20 s (75 k-points, light settings) to 43 s (4×4×4 k-mesh, spin-polarised, light settings) on 4 vCPUs (Intel Xeon), summing to 2.2 min.", "r²SCAN single point, 10 runs (spin-polarised): from 18 s (18 atoms, 75 k-points, light settings) to 61 s (36 atoms, 32 k-points, light settings) on 16 vCPUs (Intel Xeon), summing to 5.8 min.", "r²SCAN relaxation (18 atoms, 75 k-points, spin-polarised, 5 steps): 38 s on 16 vCPUs (Intel Xeon).", "r²SCAN single point, 2 runs (spin-polarised, light settings): 4.1 min (18 atoms, 75 k-points) and 25 min (72 atoms, 16 k-points) on 16 vCPUs (Intel Xeon).", "r²SCAN single point with band energies, 2 runs (18 atoms, 128 k-points, bands at 39 k-points, spin-polarised): 59 to 61 s each on 16 vCPUs (Intel Xeon).", "Together these used 10 vCPU-hours."]}}